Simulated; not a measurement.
{"formula": "LiBO2", "space_group": "P2_1/c", "property": "an error bar on a formation energy", "method": {"name": "BEEF-vdW's ensemble, starting from the crystal as relaxed in r²SCAN", "program": "VASP 6.6.1", "settings": {"compare": "elements"}, "run_in": "BEEF-vdW", "as_run": ["Energies in BEEF-vdW, by VASP. Each spread is one standard deviation over its ensemble of functionals, with the structures and densities held.", "The crystal was relaxed again in BEEF-vdW, and its volume grew by 7.5%."], "by_quantity": ["formation energy: BEEF-vdW, with its ensemble's spread"], "in_general": "The crystal, its elements and competing phases are relaxed in BEEF-vdW, which has an ensemble of variants (Wellendorff et al., 2012). All variants are GGAs with the same dispersion, so their spread misses shared errors. Of our 124 nonmagnetic compounds, 65% had a measured enthalpy within one spread. BEEF-vdW's formation enthalpies averaged 0.18 eV per atom too shallow for insulators, 0.12 for carbides, nitrides and borides, and about right for intermetallics. VASP gives the energies, their parts, forces and stresses, and ASE makes the ensemble's members from the parts. Our own scripts step the structures to their minima, take differences between phases, and work out the members' spread and shares."}, "notes": ["Energies in BEEF-vdW, by VASP. Each spread is one standard deviation over its ensemble of functionals, with the structures and densities held.", "It wasn't set against any competing phase."], "structure": {"cell": {"a": 5.819, "b": 4.354, "c": 6.412, "beta": 114.88}, "sites": [["Li", "4e", 0.0654, 0.2123, 0.1546], ["B", "4e", 0.3751, 0.6756, 0.2271], ["O", "4e", 0.144, 0.724, 0.6819], ["O", "4e", 0.415, 0.1441, 0.7411]], "relaxed_in": "r²SCAN", "starting_structure": "a measured one from the Crystallography Open Database"}, "values": {"formation_energy_in_BEEF-vdW_in_eV_per_atom": -2.415, "spread_of_the_formation_energy_over_BEEF-vdW's_ensemble_in_eV_per_atom": 0.235}, "notes_on_the_results": {"notes": ["The crystal was relaxed again in BEEF-vdW, and its volume grew by 7.5%.", "Formation energy: −2.415 eV per atom, with a spread of 0.235, from bcc Li (space group Im-3m), α-rhombohedral B (space group R-3m) and O₂ molecules."], "on_the_method": {"uncertainty_of_the_calculation": {"formation energy": "0.24 eV per atom"}}}, "run_times": {"this_calculation": ["VASP, BEEF-vdW single point, 2 runs (16 atoms): 18 s (36 k-points, light settings) and 50 s (120 k-points) on 32 vCPUs (AMD EPYC).", "The learned potential PET-OMat, finite-difference Hessian to precondition DFT's relaxation, 2 runs (16 atoms): 8 s each on 4 vCPUs (Intel Xeon).", "VASP, BEEF-vdW relaxation, 2 runs (16 atoms, 36 k-points): 53 s (3 steps) and 2.4 min (7 steps) on 32 vCPUs (AMD EPYC).", "VASP, BEEF-vdW single point with its error ensemble (16 atoms, 120 k-points): 52 s on 32 vCPUs (AMD EPYC).", "VASP, BEEF-vdW single point with its error ensemble, 3 runs: from 11 s (1 atom, 18×18×18 k-mesh) to 4.4 min (2 atoms, 1 k-point, spin-polarised) on 16 vCPUs (AMD EPYC), summing to 5.2 min.", "Together these used 4.2 vCPU-hours."]}}